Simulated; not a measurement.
{"formula": "BaZn2Sb2", "space_group": "Pnma", "property": "spin–orbit splittings at the band edges", "method": {"name": "r²SCAN with spin–orbit coupling", "program": "dft", "known_error": "In our tests on 11 semiconductors with no atom heavier than tellurium, r²SCAN's split-off energies were typically 5% under the measured ones (in Carrier and Wei, arXiv:cond-mat/0403409), while its gaps are usually too narrow, and its spin splittings have had only one test against measurement (Sakano et al., arXiv:1205.3005)."}, "notes": ["The bands, and so the gap, were made self-consistent with spin–orbit coupling, with no atom moved."], "caution": "The crystal's structure or ground state is in some doubt; see the notes after the results.", "structure": {"cell": {"a": 10.523, "b": 4.495, "c": 11.578}, "sites": [["Ba", "4c", 0.2452, 0.25, 0.1775], ["Zn", "4c", 0.0516, 0.25, 0.8801], ["Zn", "4c", 0.0975, 0.25, 0.4513], ["Sb", "4c", 0.3501, 0.25, 0.4628], ["Sb", "4c", 0.476, 0.25, 0.8385]], "relaxed_in": "r²SCAN+rVV10", "starting_structure": "a calculated one from the Materials Project"}, "values": {"r²SCAN_gap_without_the_coupling_eV": 0.08, "r²SCAN_gap_with_the_coupling_eV": 0.0}, "ground_state": {"method": "r²SCAN+rVV10", "program": "dft", "energy_above_hull_meV_per_atom": 0, "magnetic_order": "none"}, "notes_on_the_results": {"notes": ["With the coupling any gap is under 0.05 eV in this functional, so there are no band edges to tell of.", "The remaining notes are on the crystal's structure and ground state.", "Learned potentials relaxed some other structures of this formula and put them higher, and DFT didn't calculate them, so one may still be lower.", "In r²SCAN+rVV10, a gap as narrow as this crystal's is often half the real one, or less."]}, "run_times": {"this_property": ["r²SCAN single point (20 atoms, 20 k-points): 18 s on 4 vCPUs (AMD EPYC).", "r²SCAN single point (20 atoms, 192 k-points): 21 s on 16 vCPUs (AMD EPYC).", "r²SCAN single point with band energies, 3 runs (20 atoms, 84 k-points): from 15 s (bands at 4 k-points) to 38 s (bands at 102 k-points) on 16 vCPUs (AMD EPYC), summing to 69 s.", "r²SCAN+SOC single point with band energies (20 atoms, 60 k-points, with a search for the band edges over many further k-points): 67 s on 16 vCPUs (AMD EPYC).", "Together these used 43 vCPU-minutes."]}}